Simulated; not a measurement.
{"formula": "Na3TlO2", "space_group": "Pnma", "property": "Seebeck coefficient against doping and temperature", "of": {"carriers": "holes"}, "method": {"name": "Boltzmann equation at a constant relaxation time, on r²SCAN's bands with spin–orbit coupling", "program": "The DFT code and BoltzTraP2 26.3.1", "known_error": "In our only tests with gaps over 1 eV in r²SCAN, on three oxides and TiCoSb, whose gaps reach 2.2 eV, it fell short of all 14 measured coefficients, typically by a third. Our checks add no k-points between the lines that a note describes, so a value can occasionally be off by several times what they show, above all where many bands cross near an edge, as in a supercell."}, "notes": ["Each mass is that of one parabolic band with as many holes and the same conductivity or Seebeck coefficient.", "While one sign of carrier conducts, the coefficient depends on how the relaxation time changes with energy, and not on its length. The second set of values has scattering in proportion to the density of states, which in doped crystals missed measurements by more, nearly always falling short, and sometimes had the wrong sign.", "The highest power factor is sought among the dopings of 10¹⁷ to 10²¹ per cm³ that give the coefficient the carriers' own sign, and leave the Fermi level within 0.5 eV of the gap.", "Doping only moves the Fermi level in the static crystal's bands, which is crude at 10²¹ per cm³. Phonon drag and polarons are left out, and whether the crystal can be so doped or so heated isn't calculated.", "The remaining notes are on the crystal's structure and ground state.", "The gap in r²SCAN is typically 20 to 30% too narrow, by our tests."], "caution": "Some of these results are doubtful; see the notes after them.", "values": {"net_doping_per_cm3": [1e+18, 1e+19, 1e+20, 1e+21], "seebeck_coefficient_microvolt_per_K": {"300 K": [690, 492, 293, 98], "600 K": [744, 546, 347, 149], "900 K": [773, 575, 376, 177]}, "seebeck_coefficient_with_scattering_by_density_of_states_microvolt_per_K": {"300 K": [686, 487, 289, 93], "600 K": [736, 538, 339, 139], "900 K": [765, 566, 368, 168]}, "seebeck_coefficient_by_axis_microvolt_per_K": {"a": {"300 K": [null, null, null, null], "600 K": [756, 558, 360, 171], "900 K": [792, 593, 395, 198]}, "b": {"300 K": [701, 502, 304, 112], "600 K": [761, 562, 364, 165], "900 K": [792, 594, 395, 196]}, "c": {"300 K": [686, 487, 288, 90], "600 K": [734, 536, 337, 137], "900 K": [760, 562, 363, 162]}}, "conductivity_over_relaxation_time_1e18_per_ohm_m_s": {"300 K": [0.0093, 0.093, 0.93, 9.1], "600 K": [0.0088, 0.088, 0.88, 8.5], "900 K": [0.0082, 0.082, 0.81, 7.8]}, "conductivity_over_relaxation_time_by_axis_1e18_per_ohm_m_s": {"a": {"300 K": [null, null, null, 0.72], "600 K": [0.00076, 0.0076, 0.076, 0.75], "900 K": [0.00076, 0.0076, 0.076, 0.76]}, "b": {"300 K": [0.0087, 0.087, 0.88, 9.4], "600 K": [0.0093, 0.093, 0.93, 9.5], "900 K": [0.0093, 0.093, 0.93, 9.3]}, "c": {"300 K": [0.018, 0.18, 1.8, 17], "600 K": [0.017, 0.17, 1.6, 15], "900 K": [0.014, 0.14, 1.4, 13]}}, "fermi_level_below_the_valence_band_top_eV": {"300 K": [-0.15, -0.09, -0.03, 0.06], "600 K": [-0.34, -0.23, -0.1, 0.05], "900 K": [-0.55, -0.37, -0.19, 0.01]}, "conductivity_mass_in_electron_masses": {"300 K": [3.0, 3.0, 3.0, 3.1], "600 K": [3.2, 3.2, 3.2, 3.3], "900 K": [3.5, 3.5, 3.5, 3.6]}, "seebeck_mass_in_electron_masses": {"300 K": [4.6, 4.6, 4.5, 3.5], "600 K": [3.5, 3.5, 3.4, 3.0], "900 K": [2.9, 2.9, 2.9, 2.6]}, "highest_power_factor_over_relaxation_time_1e10_W_per_m_K2_s": {"300 K": 11, "600 K": 19, "900 K": 24}, "doping_at_that_power_factor_per_cm3": {"300 K": 4e+20, "600 K": 7e+20, "900 K": 9e+20}, "seebeck_coefficient_at_that_power_factor_microvolt_per_K": {"300 K": 171, "600 K": 178, "900 K": 183}, "gap_of_these_bands_eV": 2.22}, "structure": {"cell": {"a": 11.419, "b": 6.68, "c": 5.347}, "sites": [["Na", "4c", 0.0769, 0.25, 0.2528], ["Na", "8d", 0.1662, -0.0019, 0.7522], ["Tl", "4c", 0.4093, 0.25, 0.7401], ["O", "4a", 0, 0, 0], ["O", "4c", 0.2427, 0.25, 0.4916]], "relaxed_in": "r²SCAN", "starting_structure": "a measured one from the Crystallography Open Database"}, "ground_state": {"method": "r²SCAN", "program": "dft", "energy_above_hull_meV_per_atom": 0, "magnetic_order": "none"}, "notes_on_the_results": {"notes": ["The bands have a gap of 2.22 eV, against a gap of 2.27 eV without spin–orbit coupling.", "Within 0.3 eV of their top, the valence bands have maxima at the zone-boundary point k = (0.5, 0, 0.5) (one valley, shared by 2 bands). Here k is in the reciprocal axes of the conventional cell. Valleys with a barrier of under 15 meV between them count as one. Where two bands cross, the interpolation can make the crossing look like a valley.", "The sums count the calculated bands' states within 1.2 eV of the band edges, with BoltzTraP2's limit on the Fermi function's argument (fd._FD_XMAX) set to 60. For the second set, our script finds the mean squared velocity at each energy in bins of 0.005 meV, on up to eight randomly shifted k-meshes.", "BoltzTraP2 interpolated the bands from 300 k-points that symmetry leaves distinct, and misses further points near the edges by about 1 meV. The crystal's lattice planes lie up to 11.4 Å apart, so each k-point near a band edge was put on a line of 12 across the zone, at right angles to those planes. As a check, the sums were repeated with lines of half as many, and with a Fourier series that is smoother from one line to the next, each time with other random shifts. That changes the given tables of Seebeck coefficients and conductivities by 5% or less, with a coefficient's size taken as at least 86 μV/K and at most 500. Any that it changes by over 5%, or doesn't give, is null, as is an axis's coefficient wherever its conductivity is. So is any mass or power factor that rests on one, or itself changes by over 10%, or whose best doping isn't settled.", "The values without an axis are for grains of all orientations side by side. It can conduct under 5% as well along a as it does at best, so the coefficient there is of little use."]}, "run_times": {"this_property": ["r²SCAN+SOC single point with band energies, 3 runs (24 atoms, 24 k-points): from 13 s (bands at 9 k-points) to 86 s (bands at 145 k-points) on 16 vCPUs (AMD EPYC), summing to 2.0 min.", "r²SCAN+SOC single point with band energies (24 atoms, 24 k-points, bands at 164 k-points): 3.1 min on 16 vCPUs (Intel Xeon).", "BoltzTraP2, band interpolation and Boltzmann transport, 3 runs (24 atoms, 15 bands): from 12 s (300 irreducible k-points) to 14 s (166 irreducible k-points) on 4 vCPUs (AMD EPYC), summing to 39 s.", "BoltzTraP2, band interpolation and search for valleys (24 atoms, 15 bands, 142 irreducible k-points): 2 s on 4 vCPUs (Intel Xeon).", "Together these used 85 vCPU-minutes."]}}